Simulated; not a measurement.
{"formula": "Am2BN2I", "space_group": "P2_1/m", "property": "orbital make-up of the electronic states", "method": {"name": "r²SCAN, with Löwdin's projections of the states", "program": "our DFT code", "known_error": "In our tests on 61 crystals, our DFT code and VASP agreed within 0.05 eV on a centre and 1 point on a share nine times in ten, but another choice of orbitals often changes a share by 10 to 60% of itself, and typically moves a centre by 0.1 eV, or by 0.3 for an early metal's d and 0.7 for a metal's p."}, "notes": ["Our DFT code projects the states on free atoms' orbitals, made orthogonal by Löwdin's method, and our own script averages over energy, so counts and shares are approximate.", "A shell's centre is the mean energy of the middle 80% of its filled states, over all its element's atoms, and its marks are the means around their 10% and 90% points. Its count includes its share of the bonds, so a formally empty shell has one too.", "What a shell has below the lowest energy that is counted, as in the 2s bands of N, O and F, is left out, so its count can be short.", "Energies are from the valence-band top, and states are counted down to −12 eV. A shell may have gaps between its marks, so its centre is a mean and needn't be a level. Weight in a distant band can pull a mark far out, and the centre too.", "In reality the 5f states of Am are much changed by spin–orbit coupling and by correlation, which are left out, so their figures are only a rough guide.", "The shares of the highest filled and the lowest empty state are means over any states that are degenerate with them. Those within 0.3 eV can differ, since a flatter band nearby can outweigh that state.", "The d shell of Am is wide enough to take in part of the neighbours' states, so its weight in the filled states can be too high.", "These states are calculated without spin–orbit coupling, which would split I 5p.", "The remaining notes are on the crystal's structure and ground state.", "Nearly all the compounds of Am from which the hull is built are copies of like elements' compounds, so a missing competing phase is likelier than usual.", "A partly filled 5f shell has several states in r²SCAN, and a calculation can end in one that is up to 0.1 eV per atom above the lowest, with another gap and another ranking of the magnetic orders. In our tests against measurement, r²SCAN bound trivalent americium too weakly, by about 0.8 eV for each Am atom, and tetravalent by 0.4. So it can make americium divalent where it really isn't.", "The ground state's moments on americium are the spins alone, without the orbital moments that spin–orbit coupling brings. In trivalent americium, the usual kind, the orbital moment cancels the spin, so americium may really have no moment.", "r²SCAN puts the filled 5f levels of americium too high and the empty ones too low, so the real gap may be much wider than r²SCAN's, as it was by 1.5 to 2 eV in our tests of three dioxides.", "The ground state's band edges weren't searched for again with spin–orbit coupling, so its gap with that may be too wide. The ground state's two gaps alone don't show whether spin–orbit coupling has inverted the bands.", "With spin–orbit coupling a gap in r²SCAN is usually too narrow, unless the bands are inverted, so it needn't be nearer the real one than the gap without.", "r²SCAN can choose the wrong magnetic order, or give one to a crystal that really has none."], "caution": "Some of these results are doubtful; see the notes after them.", "structure": {"cell": {"a": 10.271, "b": 4.051, "c": 12.985, "beta": 92.27}, "sites": [["Am", "2e", 0.0808, 0.25, 0.4026], ["Am", "2e", 0.1981, 0.25, 0.8863], ["Am", "2e", 0.6003, 0.25, 0.3248], ["Am", "2e", 0.6602, 0.25, 0.8628], ["B", "2e", 0.1619, 0.25, 0.6483], ["B", "2e", 0.5769, 0.25, 0.1002], ["N", "2e", 0.0523, 0.25, 0.5889], ["N", "2e", 0.2712, 0.25, 0.7094], ["N", "2e", 0.4727, 0.25, 0.1595], ["N", "2e", 0.688, 0.25, 0.0485], ["I", "2e", 0.0723, 0.25, 0.1415], ["I", "2e", 0.6518, 0.25, 0.5932]], "relaxed_in": "r²SCAN", "starting_structure": "a guess, made by putting other elements into another crystal's structure, with its cell estimated from like compounds, by learned potentials and a fit to DFT's volumes"}, "values": {"filled_shells": {"Am 6d": {"electrons_per_atom": 1.1, "centre_eV": -4.73, "lower_mark_eV": -6.7, "upper_mark_eV": -1.0}, "Am 5f": {"electrons_per_atom": 6.9, "centre_eV": -0.43, "lower_mark_eV": -0.8, "upper_mark_eV": -0.2}, "B 2p": {"electrons_per_atom": 1.4, "centre_eV": -5.61, "lower_mark_eV": -6.3, "upper_mark_eV": -4.2}, "N 2p": {"electrons_per_atom": 4.0, "centre_eV": -4.98, "lower_mark_eV": -6.8, "upper_mark_eV": -3.4}, "I 5p": {"electrons_per_atom": 5.1, "centre_eV": -4.97, "lower_mark_eV": -5.9, "upper_mark_eV": -4.0}}, "shares_within_0.3_eV_of_the_valence_band_top_percent": {"Am 5f": 92, "Am 6d": 3, "N 2p": 2, "I 5p": 1, "B 2p": 1, "the rest": 1}, "shares_within_0.3_eV_of_the_conduction_band_bottom_percent": {"Am 5f": 18, "Am 6d": 16, "N 2p": 3, "I 5p": 2, "B 2p": 2, "the rest": 58}, "shares_of_the_highest_filled_state_percent": {"Am 5f": 88, "N 2p": 4, "Am 6d": 4, "I 5p": 2, "B 2p": 1, "the rest": 2}, "shares_of_the_lowest_empty_state_percent": {"Am 5f": 25, "Am 6d": 12, "N 2p": 1, "B 2p": 1, "I 5p": 1, "the rest": 60}}, "ground_state": {"method": "r²SCAN", "program": "our DFT code", "energy_above_hull_meV_per_atom": 48, "magnetic_order": "antiferromagnetic"}, "notes_on_the_results": {"notes": ["The rest of the states lies in shells that aren't named, such as most elements' outer s, or in no orbital, as between the atoms. At the conduction-band bottom it is so large that the named shells are a poor description. Most metals' empty p shells aren't projected on, so their neighbours' counts and shares take in part of that weight."]}, "run_times": {"this_property": ["Our DFT code, r²SCAN single point with density of states (48 atoms, 63 k-points, 224-point k-mesh for the density of states, spin-polarised): 26 min on 16 vCPUs (Intel Xeon)."]}}